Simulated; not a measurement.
{"formula": "Ir5Sn7", "space_group": "I4mm", "property": "vacancy", "of": {"defect": "Sn vacancy", "site": ["Sn", "4b", 0, 0.5, 0.085], "charge": 0}, "method": {"name": "r²SCAN supercell, relaxed in a fixed cell", "program": "dft", "known_error": "In 25 pure metals the vacancy's energy was 0.3 eV from the measured one on average and up to 1.1 eV off; no alloy or metallic compound was checked, and of magnetic compounds only two oxides, whose O vacancies were 0.3 and 0.9 eV too high."}, "notes": ["It is in a supercell of 48 atoms that repeats every 10.8 Å.", "In the compound the chemical potential of Sn is at most its element's, and wherever it is lower, the vacancy costs less by as much.", "An element's sites are numbered in the order in which the structure lists them.", "The values leave out spin–orbit coupling."], "structure": {"cell": {"a": 8.577, "c": 6.503}, "sites": [["Ir", "2a", 0, 0, 0], ["Ir", "8d", 0.2448, 0, 0.3243], ["Sn", "2a", 0, 0, 0.5998], ["Sn", "4b", 0, 0.5, 0.085], ["Sn", "8c", 0.2149, 0.2149, 0.9937]], "relaxed_in": "r²SCAN", "starting_structure": "a calculated one from the Materials Project"}, "values": {"formation_energy_with_its_atom_put_in_its_element_eV": 1.78, "the_same_with_no_atom_moved_eV": 2.63, "element_as": "grey Sn (space group Fd-3m)", "change_of_net_moment_muB": 0.0}, "ground_state": {"method": "r²SCAN", "program": "dft", "energy_above_hull_meV_per_atom": 3, "magnetic_order": "none"}, "notes_on_the_results": {"notes": ["Of the sites that DFT relaxed, the cheapest is Sn2.", "Relaxing moves the nearest atoms: 4 Ir by 0.19 Å outwards on average; 4 Sn by 0.24 Å inwards on average.", "A learned potential (PET-OMat) gave DFT its first guesses, and found no other low minimum by pushing the atoms around this vacancy. Also relaxed: Sn3 from its first guess, 0.48 eV higher (its largest move is Sn's 0.29 Å); Sn3 from a pushed guess, 1.25 eV higher (its largest move is Ir's 2.47 Å and its shortest new contact is Ir–Ir at 2.86 Å). A further site was relaxed only with that potential, which puts Sn1 higher, though it can misrank them."]}, "run_times": {"this_property": ["The learned potential PET-OMat, relaxations of a supercell with a vacancy (47 atoms, 3 defect positions): 30 s on 16 vCPUs (Intel Xeon).", "r²SCAN relaxation in a fixed cell, 4 runs (16 k-points): from 37 s to 55 s (both of those: 47 atoms, 5 steps) on 16 vCPUs (AMD EPYC), summing to 3.2 min.", "r²SCAN single point, 9 runs: from 18 s (12 atoms, 768 k-points) to 6.1 min (47 atoms, 192 k-points) on 16 vCPUs (AMD EPYC), summing to 13 min.", "r²SCAN single point, 2 runs: 12 s (12 atoms, 4×4×4 k-mesh) and 80 s (47 atoms, 16 k-points) on 4 vCPUs (AMD EPYC).", "Together these used 4.6 vCPU-hours.", "Its runs, timed or not, include those on the perfect crystal, but not any shared ones behind its element's energy."]}}